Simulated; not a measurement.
{"formula": "La7NiPt4", "space_group": "Cm", "property": "Bader charges", "method": {"name": "r²SCAN, with Bader's analysis of the density", "program": "our DFT code", "known_error": "In our tests on over 100 crystals, our DFT code's and VASP's mean charges of an element differed by 0.01 e in the median, and by about 0.3 e at most, in perchlorates, where our DFT code's match a calculation with all the electrons."}, "notes": ["Sites are numbered by element in the order of the structure's list, and are given only where an element's atoms differ by 0.05 e or more.", "A Bader charge is not an oxidation state: in a salt it's usually smaller, and in an alloy it also counts how the atoms share the space.", "Our own script averages the atoms' charges, and gives any maximum of the density on a bond between two like atoms of a non-metal or metalloid to those atoms.", "Electrons between the atoms, as in an electride, count as an atom's unless the density has a maximum there.", "The values leave out spin–orbit coupling."], "structure": {"cell": {"a": 13.888, "b": 4.101, "c": 12.648, "beta": 103.98}, "sites": [["La", "2a", 0, 0, 0], ["La", "2a", 0.0846, 0, 0.5632], ["La", "2a", 0.3036, 0, 0.4195], ["La", "2a", 0.3863, 0, 0.7288], ["La", "2a", 0.5492, 0, 0.2767], ["La", "2a", 0.6973, 0, 0.8343], ["La", "2a", 0.7777, 0, 0.1417], ["Ni", "2a", 0.1589, 0, 0.2069], ["Pt", "2a", 0.0419, 0, 0.7815], ["Pt", "2a", 0.344, 0, 0.9648], ["Pt", "2a", 0.7396, 0, 0.5986], ["Pt", "2a", 0.9289, 0, 0.3523]], "relaxed_in": "r²SCAN", "starting_structure": "a calculated one from the Alexandria database"}, "values": {"mean_charges_e": {"La": 1.32, "Ni": -1.57, "Pt": -1.92}, "charges_of_unlike_sites_e": {"La1": 1.28, "La2": 1.34, "La3": 1.33, "La4": 1.38, "La5": 1.24, "La6": 1.38, "La7": 1.27, "Pt1": -1.81, "Pt2": -1.99, "Pt3": -2.01, "Pt4": -1.86}, "mean_basin_volumes_Å3": {"La": 25.7, "Ni": 28.0, "Pt": 35.3}}, "ground_state": {"method": "r²SCAN", "program": "our DFT code", "energy_above_hull_meV_per_atom": 33, "magnetic_order": "none"}, "run_times": {"this_property": ["Our DFT code, r²SCAN single point with Bader charges (12 atoms, 240 k-points): 43 s on 16 vCPUs (AMD EPYC)."]}}